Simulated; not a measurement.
{"formula": "Zr(SeO3)2", "space_group": "P-3m1", "property": "infrared spectrum", "method": {"name": "r²SCAN+rVV10, from the harmonic vibrations at Γ and the Born charges, with the response to a field in r²SCAN", "program": "dft", "known_error": "In our tests of r²SCAN on 200 measured infrared and Raman lines of 41 crystals, half of the frequencies were within 1.6% and nine in ten within 7%, soft ones worst, but no intensity was compared with a measurement."}, "notes": ["By symmetry, the optical modes are 3A1g + 4Eg, seen in Raman spectra alone; 3A2u + 4Eu, seen in infrared spectra alone; and A1u + A2g, seen in neither.", "Only a few kinds of bond are examined in naming a mode's motion, so it may also stretch others.", "The lines are at their harmonic, transverse frequencies, and a negative one is imaginary. Stability away from Γ wasn't calculated. Intensities are areas, averaged over directions and for a mole of the formula as it's written. A relative one has the largest as 100, and is null where symmetry forbids the line. Brackets give the direction of the field that is absorbed. Only the main shares of the kinetic energy are given.", "The remaining notes are on the crystal's structure and ground state.", "The gap in r²SCAN+rVV10 is typically 20 to 30% too narrow, by our tests."], "caution": "Some of these results are doubtful; see the notes after them.", "structure": {"cell": {"a": 5.553, "c": 5.243}, "sites": [["Zr", "1a", 0, 0, 0], ["Se", "2d", "1/3", "2/3", 0.3681], ["O", "6i", 0.176, 0.824, 0.2264]], "relaxed_in": "r²SCAN+rVV10", "starting_structure": "a calculated one from the Alexandria database"}, "values": {"infrared_active_lines": 7, "strongest_line_cm-1": null, "as_calculated_for_the_unstable_structure": {"strongest_line_cm-1": 708, "its_intensity_km_per_mol": 7555, "total_intensity_km_per_mol": 11542, "highest_polar_longitudinal_frequency_cm-1": 972, "lines": [{"frequency_cm-1": -85, "symmetry": "A2g", "relative_intensity": null, "raman_active": false, "kinetic_energy": "O 100%", "motion": "turns SeO₃ groups"}, {"frequency_cm-1": -51, "symmetry": "Eg", "relative_intensity": null, "raman_active": true, "kinetic_energy": "O 98%", "motion": "turns SeO₃ groups"}, {"frequency_cm-1": 138, "symmetry": "A1u", "relative_intensity": null, "raman_active": false, "kinetic_energy": "O 100%", "motion": "turns SeO₃ groups"}, {"frequency_cm-1": 182, "symmetry": "Eu (⊥ c)", "relative_intensity": 10, "raman_active": false, "kinetic_energy": "O 83%", "motion": "turns SeO₃ groups"}, {"frequency_cm-1": 199, "symmetry": "Eg", "relative_intensity": null, "raman_active": true, "kinetic_energy": "Se 72%, O 28%", "motion": "shifts SeO₃ groups"}, {"frequency_cm-1": 205, "symmetry": "A1g", "relative_intensity": null, "raman_active": true, "kinetic_energy": "Se 75%, O 25%", "motion": "shifts SeO₃ groups"}, {"frequency_cm-1": 252, "symmetry": "Eu (⊥ c)", "relative_intensity": 22, "raman_active": false, "kinetic_energy": "O 56%, Zr 39%"}, {"frequency_cm-1": 265, "symmetry": "A2u (∥ c)", "relative_intensity": 6, "raman_active": false, "kinetic_energy": "Zr 63%, O 33%"}, {"frequency_cm-1": 328, "symmetry": "Eu (⊥ c)", "relative_intensity": 0, "raman_active": false, "kinetic_energy": "O 50%, Se 31%, Zr 20%", "motion": "bends SeO₃ groups"}, {"frequency_cm-1": 356, "symmetry": "Eg", "relative_intensity": null, "raman_active": true, "kinetic_energy": "O 88%", "motion": "bends SeO₃ groups"}, {"frequency_cm-1": 376, "symmetry": "A2u (∥ c)", "relative_intensity": 1, "raman_active": false, "kinetic_energy": "O 46%, Se 44%", "motion": "bends SeO₃ groups"}, {"frequency_cm-1": 413, "symmetry": "A1g", "relative_intensity": null, "raman_active": true, "kinetic_energy": "O 80%, Se 20%", "motion": "bends SeO₃ groups"}, {"frequency_cm-1": 708, "symmetry": "Eu (⊥ c)", "relative_intensity": 100, "raman_active": false, "kinetic_energy": "O 83%, Se 17%", "motion": "stretches Se–O antisymmetrically"}, {"frequency_cm-1": 718, "symmetry": "Eg", "relative_intensity": null, "raman_active": true, "kinetic_energy": "O 85%", "motion": "stretches Se–O antisymmetrically"}, {"frequency_cm-1": 905, "symmetry": "A2u (∥ c)", "relative_intensity": 13, "raman_active": false, "kinetic_energy": "O 93%", "motion": "stretches Se–O symmetrically"}, {"frequency_cm-1": 984, "symmetry": "A1g", "relative_intensity": null, "raman_active": true, "kinetic_energy": "O 95%", "motion": "stretches Se–O symmetrically"}]}}, "ground_state": {"method": "r²SCAN+rVV10", "program": "dft", "energy_above_hull_meV_per_atom": 42, "magnetic_order": "none"}, "notes_on_the_results": {"notes": ["No line or strength counts as a value, since the structure is unstable.", "The Born charges, as means over directions and each element's atoms, are 6.59 for Zr, 3.38 for Se and −2.22 for O. A line's dipole needn't follow from the mean Born charges, since their principal values run from 2.04 to 4.04 for Se and from −4.76 to −0.87 for O.", "An imaginary frequency means that in r²SCAN+rVV10 the crystal would distort along that vibration. Moving the atoms along the vibration at 85i cm⁻¹ would lower the space group to P-3.", "The remaining notes are on the crystal's structure and ground state.", "The crystal lies 42 meV per atom above another structure of this formula, one built by analogy with a form of TiSe₂O₆, in space group P2_1/c."]}, "run_times": {"this_property": ["r²SCAN+rVV10 finite-difference Γ-point phonons with their ground state (9 atoms, 80 k-points): 22 s on 16 vCPUs (Intel Xeon).", "r²SCAN DFPT permittivity and Born charges with their ground state (9 atoms, 80 k-points, further k-points of its own for the field's response): 15 s on 4 vCPUs (Intel Xeon).", "Together these used 6.9 vCPU-minutes."]}}